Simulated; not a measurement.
{"material": "amorphous SiO₂/largely crystalline HfO₂ with an oxide layer of 75% Ge and 25% Sr", "family": "dipole layers between amorphous silica and largely crystalline hafnia", "design": {"dopant": "Ge", "codopant": "Sr", "share": 25}, "added_cations_1e14_per_cm2": {"Ge": 5.44, "Sr": 1.81}, "method": "Learned potentials made this structure. NEP89 quenched the two films, and PET-MAD relaxed them, and then, with every mass set to 25 u, melted the middle of the stack at 5000 K, held it at 3200 K for 4.5 ps, cooled it to 1400 K in 9 ps and then to 100 K, and relaxed it. r²SCAN at 500 eV (PAW, Γ point, dipole correction) then relaxed it for up to 12 steps, towards 0.12 eV/Å. Atoms tagged 0 stayed where the potentials put them, and those tagged 2 moved as one body. The undoped stacks' and crystalline oxides' values were calculated beforehand in the DFT code, with the same PAW files. A threshold shift is the vacuum step of a blank, which is the same stack with a layer of HfO₂, less this stack's.", "check_against_measurements": "This method missed its check: for six elements, differences between mean shifts were 0.32 V off, where 0.25 was allowed and predicting no change gives 0.44. That supports a large change's direction, and not its size. The other quantities are unchecked. No measured shift was compared for Ge. Measured with Sr alone, in other stacks: the most negative of five caps of unknown dose (Kirsch et al., Applied Physics Letters, 2008), whose shifts were 0.25 to 0.6 V in size (Sivasubramani et al., VLSI Symposium 2007).", "limits": "There is no silicon channel, gate metal or fixed charge, and the layer was put at the interface by hand. The potentials have no explicit long-range electrostatics. PET-MAD's energies favour large dipoles more than r²SCAN's do, so it probably exaggerates differences between layers. The slab's free faces can set its gap. The melt's height is fixed by an assumed volume for each oxide, which the added thickness mostly repeats.", "note": "This is one small glass. Its step scatters from glass to glass by 0.6 to 1.2 V, depending on the layer, so only the mean of many is a prediction. A state's shares are as the DFT code divides it among the atoms, and another division would give other shares.", "zero_of_the_shifts": "The blank only adds HfO₂ to HfO₂, which should shift nothing, yet its vacuum step lies 0.26 ± 0.05 V from that of the stack with no layer, for an unknown cause. So the zero of these shifts is unsure by about that much, and those from the blank were mostly more negative than the measured ones.", "threshold_shift_of_all_cells_V": {"mean": -0.5, "standard_error": 0.07, "cells": 128, "mean_from_the_stack_with_no_layer": -0.235}, "r2SCAN": {"vacuum_step_hafnia_less_silica_eV": -0.614, "slab_gap_eV": 3.399, "highest_filled_state_shares": {"Si": 0.0, "O": 0.95, "Hf": 0.04, "Sr": 0.0, "Ge": 0.0}, "lowest_empty_state_shares": {"Si": 0.06, "O": 0.61, "Hf": 0.08, "Sr": 0.03, "Ge": 0.22}, "threshold_shift_V": -1.478, "largest_force_left_eV_per_angstrom": 0.089, "dopants": {"Ge": {"effective_coordination_number": 3.95, "oxygen_bond_angstrom": 1.763, "share_of_its_oxygens_on_Si": 0.48, "share_of_its_oxygens_on_Hf": 0.43}, "Sr": {"effective_coordination_number": 4.63, "oxygen_bond_angstrom": 2.519, "share_of_its_oxygens_on_Si": 0.22, "share_of_its_oxygens_on_Hf": 0.89}}, "Si_O_Si_bridges": 42, "oxygens_on_one_Si": 12, "O_O_bonds": 0}, "structure_from_the_learned_potentials": {"cell_angstrom": [10.5, 10.5, 29.0], "elements": "Si O Si Si Si O O O O Si O O Si O O O O O Si O O Si O O Si Si O Si O Si O O O O Si O O Si O Si O O O Si Si O Si Si Si O Si O O O Si O O O O O O O O Si O O O O O Si O O O Hf Hf Hf Hf Hf Hf O Hf O Hf O O O O O Hf Hf O O O O Hf O O O Hf O O O O O Hf O O O O Hf Hf Hf Hf O O O O O O O O Hf O Hf O O O Hf O O O O Hf O O O O Hf O Hf O O Hf O O Sr O Ge Ge O O Ge O O O O O O O Sr Ge O Ge O Ge O", "tags": "1111011000111011111000110010011000100100011110010011110001100100001101111212212111112121222112222111121212112122121122111121122111221122222212221111111111111111111111", "positions_angstrom": [[8.706, 9.072, 11.709], [8.444, 0.184, 11.803], [6.066, 8.575, 11.234], [2.112, 7.002, 9.362], [8.864, 7.868, 6.29], [9.202, 2.578, 12.489], [10.495, 3.985, 14.363], [5.533, 2.681, 6.628], [7.373, 4.471, 5.988], [2.384, 2.802, 8.843], [1.834, 7.968, 16.716], [9.431, 4.308, 10.237], [4.146, 2.91, 13.408], [10.433, 10.126, 8.519], [3.889, 9.789, 10.082], [8.9, 1.444, 9.717], [9.013, 8.442, 10.221], [2.924, 1.525, 9.617], [7.9, 7.638, 9.321], [9.747, 3.645, 5.339], [7.304, 3.575, 8.432], [9.928, 2.061, 5.719], [7.863, 7.33, 14.653], [9.751, 8.535, 12.792], [4.35, 5.27, 8.748], [6.373, 3.944, 7.138], [2.177, 7.896, 10.72], [0.784, 9.171, 7.506], [3.167, 4.187, 8.628], [1.222, 3.313, 13.452], [0.974, 3.963, 11.972], [6.188, 0.344, 5.609], [8.029, 0.079, 7.454], [1.421, 7.861, 8.192], [0.54, 4.36, 10.46], [2.064, 2.247, 7.38], [4.922, 0.519, 7.962], [5.668, 3.254, 10.837], [10.311, 8.581, 6.37], [8.949, 4.845, 6.12], [3.718, 6.763, 8.827], [7.348, 8.228, 12.128], [5.752, 10.108, 11.74], [8.472, 4.653, 8.978], [4.312, 0.738, 9.45], [1.906, 10.106, 6.823], [2.13, 1.106, 6.247], [8.432, 1.759, 11.26], [5.07, 1.144, 6.462], [5.334, 5.141, 7.479], [3.45, 8.7, 11.215], [4.73, 7.697, 11.471], [5.265, 1.829, 10.167], [1.233, 5.726, 9.868], [7.746, 10.481, 5.849], [3.649, 1.097, 5.663], [9.071, 6.394, 5.615], [5.242, 4.597, 9.993], [7.774, 6.032, 9.51], [9.815, 1.931, 7.348], [0.899, 1.515, 5.248], [5.032, 3.636, 12.291], [9.45, 4.824, 7.678], [9.256, 0.728, 8.287], [8.181, 7.773, 7.775], [7.981, 8.925, 5.409], [2.78, 3.724, 13.72], [7.214, 2.86, 11.152], [8.751, 1.072, 5.132], [0.536, 8.33, 15.839], [6.495, 8.39, 9.685], [1.009, 3.133, 9.561], [1.564, 9.195, 19.425], [7.103, 9.13, 23.439], [5.578, 7.428, 18.341], [8.853, 6.546, 22.34], [5.351, 1.294, 22.338], [3.567, 5.288, 19.783], [5.351, 6.544, 22.342], [3.847, 3.062, 17.393], [6.886, 4.694, 19.661], [8.828, 1.178, 20.252], [8.878, 1.997, 18.296], [5.875, 7.612, 16.345], [1.85, 10.425, 23.809], [7.125, 2.867, 18.685], [0.106, 5.137, 21.861], [1.76, 6.348, 20.187], [0.102, 9.133, 23.44], [1.851, 6.544, 22.345], [0.098, 10.387, 21.856], [1.948, 1.243, 20.162], [2.227, 3.857, 19.564], [3.6, 10.382, 21.854], [0.102, 3.881, 23.442], [7.103, 2.407, 22.05], [1.849, 2.731, 23.866], [5.448, 6.293, 20.171], [10.345, 4.324, 16.561], [3.538, 0.787, 18.193], [0.25, 5.768, 18.136], [8.853, 7.982, 23.867], [0.656, 9.74, 15.002], [5.351, 10.423, 23.811], [8.251, 9.734, 19.8], [0.103, 7.663, 22.05], [0.098, 3.107, 18.549], [4.995, 3.765, 19.724], [8.85, 10.423, 23.815], [3.281, 10.068, 19.776], [8.853, 1.295, 22.34], [3.602, 9.13, 23.438], [0.522, 7.803, 18.611], [1.852, 7.984, 23.868], [5.212, 0.902, 20.21], [6.71, 5.627, 17.893], [7.104, 10.38, 21.854], [3.601, 7.657, 22.053], [4.081, 8.481, 18.934], [9.873, 8.402, 16.955], [9.265, 5.674, 12.692], [5.259, 2.016, 18.635], [0.101, 2.415, 22.047], [2.052, 2.173, 18.415], [9.415, 8.168, 19.751], [7.103, 7.657, 22.051], [8.849, 5.173, 23.812], [6.991, 5.781, 15.758], [6.836, 8.842, 18.779], [8.646, 0.084, 18.004], [5.352, 2.731, 23.864], [3.598, 5.13, 21.858], [0.32, 4.736, 19.808], [3.193, 0.259, 15.352], [7.099, 5.131, 21.856], [3.601, 2.408, 22.051], [5.35, 5.172, 23.814], [3.6, 3.879, 23.442], [8.853, 2.732, 23.868], [1.849, 1.296, 22.336], [1.154, 1.72, 13.819], [5.352, 7.982, 23.865], [7.102, 3.879, 23.44], [1.852, 5.174, 23.821], [4.903, 2.538, 14.796], [3.732, 7.746, 15.26], [5.909, 0.929, 16.926], [8.871, 4.086, 13.422], [1.472, 0.753, 15.26], [8.876, 5.518, 16.212], [5.5, 10.267, 14.49], [9.34, 7.088, 13.744], [4.764, 5.28, 15.452], [7.403, 4.334, 14.278], [8.831, 4.799, 19.946], [3.262, 9.309, 12.735], [1.084, 1.512, 16.746], [1.906, 4.453, 16.293], [9.075, 2.8, 16.512], [7.603, 9.382, 16.227], [4.781, 1.006, 15.648], [0.301, 7.132, 14.738], [3.608, 4.647, 16.598], [3.818, 5.906, 17.877], [4.592, 10.466, 12.996], [3.791, 1.463, 12.719]]}, "structure_after_r2SCAN": {"cell_angstrom": [10.5, 10.5, 29.0], "elements": "Si O Si Si Si O O O O Si O O Si O O O O O Si O O Si O O Si Si O Si O Si O O O O Si O O Si O Si O O O Si Si O Si Si Si O Si O O O Si O O O O O O O O Si O O O O O Si O O O Hf Hf Hf Hf Hf Hf O Hf O Hf O O O O O Hf Hf O O O O Hf O O O Hf O O O O O Hf O O O O Hf Hf Hf Hf O O O O O O O O Hf O Hf O O O Hf O O O O Hf O O O O Hf O Hf O O Hf O O Sr O Ge Ge O O Ge O O O O O O O Sr Ge O Ge O Ge O", "tags": "1111011000111011111000110010011000100100011110010011110001100100001101111212212111112121222112222111121212112122121122111121122111221122222212221111111111111111111111", "positions_angstrom": [[8.764, 9.066, 11.71], [8.514, 0.184, 11.812], [6.113, 8.592, 11.241], [2.131, 7.022, 9.372], [8.864, 7.868, 6.29], [9.287, 2.595, 12.467], [10.682, 3.97, 14.352], [5.533, 2.681, 6.628], [7.373, 4.471, 5.988], [2.384, 2.802, 8.843], [2.093, 8.017, 16.669], [9.457, 4.326, 10.239], [4.289, 2.947, 13.396], [10.433, 10.126, 8.519], [3.919, 9.808, 10.078], [8.927, 1.436, 9.715], [9.036, 8.434, 10.21], [2.933, 1.534, 9.626], [7.917, 7.631, 9.325], [9.747, 3.645, 5.339], [7.304, 3.575, 8.432], [9.928, 2.061, 5.719], [8.087, 7.377, 14.652], [9.863, 8.538, 12.737], [4.35, 5.27, 8.748], [6.373, 3.944, 7.138], [2.22, 7.924, 10.723], [0.784, 9.171, 7.506], [3.167, 4.187, 8.628], [1.38, 3.318, 13.412], [1.073, 3.95, 11.936], [6.188, 0.344, 5.609], [8.029, 0.079, 7.454], [1.421, 7.861, 8.192], [0.569, 4.37, 10.453], [2.064, 2.247, 7.38], [4.922, 0.519, 7.962], [5.732, 3.274, 10.822], [10.311, 8.581, 6.37], [8.949, 4.845, 6.12], [3.718, 6.763, 8.827], [7.397, 8.239, 12.134], [5.808, 10.132, 11.705], [8.483, 4.649, 8.986], [4.331, 0.76, 9.458], [1.906, 10.106, 6.823], [2.13, 1.106, 6.247], [8.495, 1.758, 11.269], [5.07, 1.144, 6.462], [5.334, 5.141, 7.479], [3.488, 8.735, 11.23], [4.766, 7.73, 11.492], [5.285, 1.869, 10.137], [1.253, 5.746, 9.874], [7.746, 10.481, 5.849], [3.649, 1.097, 5.663], [9.071, 6.394, 5.615], [5.259, 4.609, 9.982], [7.782, 6.025, 9.512], [9.815, 1.931, 7.348], [0.899, 1.515, 5.248], [5.167, 3.69, 12.289], [9.45, 4.824, 7.678], [9.256, 0.728, 8.287], [8.181, 7.773, 7.775], [7.981, 8.925, 5.409], [2.922, 3.77, 13.665], [7.268, 2.836, 11.129], [8.751, 1.072, 5.132], [0.772, 8.373, 15.822], [6.518, 8.38, 9.691], [1.001, 3.142, 9.535], [1.904, 9.234, 19.353], [7.454, 9.135, 23.45], [5.922, 7.443, 18.371], [9.204, 6.551, 22.351], [5.702, 1.299, 22.348], [3.902, 5.296, 19.798], [5.702, 6.548, 22.352], [4.122, 3.083, 17.395], [7.212, 4.683, 19.675], [9.167, 1.204, 20.266], [9.204, 2.033, 18.341], [6.171, 7.628, 16.373], [2.201, 10.43, 23.819], [7.428, 2.857, 18.701], [0.457, 5.142, 21.872], [2.094, 6.363, 20.186], [0.454, 9.138, 23.451], [2.202, 6.549, 22.355], [0.45, 10.392, 21.866], [2.306, 1.258, 20.173], [2.559, 3.876, 19.549], [3.951, 10.387, 21.864], [0.453, 3.886, 23.452], [7.454, 2.412, 22.06], [2.201, 2.736, 23.876], [5.798, 6.29, 20.176], [10.636, 4.361, 16.57], [3.852, 0.785, 18.174], [0.54, 5.787, 18.149], [9.204, 7.987, 23.878], [0.806, 9.816, 15.033], [5.702, 10.428, 23.821], [8.571, 9.77, 19.814], [0.454, 7.668, 22.06], [0.438, 3.117, 18.573], [5.314, 3.763, 19.725], [9.201, 10.428, 23.825], [3.623, 10.083, 19.781], [9.204, 1.3, 22.35], [3.953, 9.135, 23.449], [0.835, 7.833, 18.597], [2.203, 7.989, 23.879], [5.56, 0.897, 20.189], [7.052, 5.63, 17.901], [7.455, 10.385, 21.865], [3.952, 7.662, 22.063], [4.431, 8.472, 18.995], [10.133, 8.403, 16.962], [9.467, 5.684, 12.712], [5.566, 2.032, 18.628], [0.452, 2.42, 22.058], [2.365, 2.184, 18.428], [9.75, 8.215, 19.76], [7.454, 7.662, 22.061], [9.2, 5.178, 23.822], [7.28, 5.813, 15.788], [7.177, 8.862, 18.774], [8.95, 0.131, 18.01], [5.703, 2.736, 23.875], [3.949, 5.135, 21.869], [0.66, 4.751, 19.815], [3.385, 0.292, 15.323], [7.45, 5.136, 21.867], [3.952, 2.413, 22.061], [5.701, 5.177, 23.825], [3.952, 3.884, 23.452], [9.204, 2.736, 23.878], [2.2, 1.301, 22.347], [1.339, 1.728, 13.782], [5.703, 7.987, 23.875], [7.453, 3.884, 23.45], [2.203, 5.179, 23.831], [5.034, 2.569, 14.783], [4.023, 7.7, 15.307], [6.173, 0.977, 16.858], [9.056, 4.101, 13.442], [1.675, 0.803, 15.248], [9.207, 5.578, 16.122], [5.657, 10.305, 14.446], [9.558, 7.108, 13.751], [5.047, 5.298, 15.453], [7.604, 4.341, 14.315], [9.162, 4.73, 19.927], [3.324, 9.374, 12.735], [1.363, 1.631, 16.716], [2.195, 4.556, 16.242], [9.338, 2.872, 16.56], [7.872, 9.443, 16.248], [4.977, 1.033, 15.636], [0.553, 7.215, 14.678], [3.89, 4.67, 16.602], [4.134, 5.922, 17.884], [4.682, 10.499, 12.995], [3.938, 1.514, 12.683]]}, "run_times": ["melt and quench of 2 cells with the learned potential PET-MAD, 64 runs (166 atoms): 2,012 to 7,295 s each on 4 vCPUs (AMD EPYC, Intel Xeon).", "r²SCAN relaxation, 128 runs (166 atoms): 103 to 1,021 s each on 16 vCPUs (AMD EPYC, Intel Xeon).", "HSE06 single point, 4 runs (166 atoms): 735 to 802 s each on 16 vCPUs (AMD EPYC, Intel Xeon)."]}